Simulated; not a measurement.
{"formula": "SnMo6Se8", "space_group": "R-3", "property": "surface energy and work function", "of": {"face": "(1 0 -1 1)", "terminations": ["Sn, with Se at 0.83 Å beneath it as cut", "Se, with MoSe at 0.82 Å beneath it as cut"]}, "method": {"name": "r²SCAN on a slab", "program": "dft", "known_error": "In our r²SCAN tests, work functions were 0.2 eV too low on average and up to 0.7 (37 faces of 16 crystals), and five elements' mean surface energies within 21% of measurement; compounds' are untested."}, "notes": ["The surface stress is rough: in our test on one face of a metal, it went from 0.8 to 1.9 N/m with the mesh and the thickness.", "The cut breaks 8.6 Sn–Se (2.87 to 3.22 Å) and 4.3 Mo–Se (2.76 Å) bonds per nm², for the two new faces together.", "The slab's two sides differ, so its energy and stress are their means, and any pair of numbers is in the order of the terminations.", "The slab is bare and stoichiometric. A learned potential (PET-OMat) chose its cut and starting positions, from which r²SCAN relaxed it, with its middle held. A reconstruction may have been missed, and no other thickness was tried.", "The values leave out spin–orbit coupling."], "caution": "Some of these results are doubtful; see the notes after them.", "values": {"mean_surface_energy_J_per_m2": 0.33, "work_function_eV": [4.2, 5.29], "mean_tensile_surface_stress_averaged_over_directions_N_per_m": 0.2, "outer_atoms_move_out_from_slab_middle_A": [{"Sn": -0.5}, {"Se": -0.01}]}, "structure": {"cell": {"a": 9.626, "c": 11.942}, "sites": [["Sn", "3a", 0, 0, 0], ["Mo", "18f", 0.0144, 0.1664, 0.4074], ["Se", "6c", 0, 0, 0.2406], ["Se", "18f", 0.0031, 0.3725, 0.2512]], "relaxed_in": "r²SCAN", "starting_structure": "a calculated one from the Materials Project", "slab": {"atoms": 30, "thickness_A": 13.7, "surface_cell": {"a": 6.84, "b": 6.84, "gamma": 90.5}}}, "ground_state": {"method": "r²SCAN", "program": "dft", "energy_above_hull_meV_per_atom": 28, "magnetic_order": "none"}, "notes_on_the_results": {"notes": ["The atoms of so soft a crystal can stay where the learned potential left them, with forces under the limit, so the outer atoms' moves are unsure.", "Another cut of this face gives 0.31 J/m².", "The remaining notes are on the crystal's structure and ground state.", "The ground state's Fermi level lies about 0.3 eV below a gap of about 0.9 eV, with 2 holes between them for every 15 atoms."]}, "run_times": {"this_property": ["The learned potential PET-OMat, first guess at the structure, which DFT may not use (15 atoms): 9 s on 4 vCPUs (Intel Xeon).", "The learned potential PET-OMat, screening and relaxations of candidate slabs, 3 runs (at most 112 atoms): from 86 s (1 face) to 5.1 min (15 faces) on 16 vCPUs (AMD EPYC), summing to 8.4 min.", "r²SCAN relaxation in a fixed cell, 4 runs (cell with vacuum): from 85 s (30 atoms, 36 k-points, 7 steps) to 2.4 min (60 atoms, 18 k-points, 7 steps) on 16 vCPUs (AMD EPYC), summing to 7.3 min.", "r²SCAN single point, 8 runs: from 56 s (15 atoms, 672 k-points) to 2.1 min (60 atoms, 32 k-points, cell with vacuum) on 16 vCPUs (AMD EPYC), summing to 11 min.", "Together these used 7.1 vCPU-hours.", "These runs were for 4 cuts of its faces together."]}}